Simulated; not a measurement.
{"formula": "ZrGa3", "space_group": "I4/mmm", "property": "plasma frequency and Fermi velocity", "method": {"name": "r²SCAN", "program": "The DFT code and BoltzTraP2 26.3.1", "known_error": "In our tests on 28 metals, its plasma frequencies missed the measured ones by 13% in the median and were mostly too high, most of all in the magnets Fe and FeSn, at 1.7 and 2.6 times the measured."}, "notes": ["BoltzTraP2 interpolated the bands from 157 irreducible k-points. The sums over the Fermi surface are at 300 K, without spin–orbit coupling. The plasma frequency is Drude's, unscreened. All electrons are taken to have one mean free path λ, which isn't calculated. Correlations that make electrons heavier are left out."], "structure": {"cell": {"a": 3.951, "c": 17.463}, "sites": [["Zr", "4e", 0, 0, 0.1184], ["Ga", "4c", 0, 0.5, 0], ["Ga", "4d", 0, 0.5, 0.25], ["Ga", "4e", 0, 0, 0.3767]], "relaxed_in": "r²SCAN", "starting_structure": "a calculated one from the Materials Project"}, "values": {"plasma_frequency_eV": 4.91, "rms_fermi_velocity_1e5_m_per_s": 8.58, "resistivity_times_mean_free_path_1e-16_ohm_m2": 18.8, "lowest_plasma_frequency_eV": 3.68, "highest_plasma_frequency_eV": 5.43, "resistivity_times_mean_free_path_along_best_axis_1e-16_ohm_m2": 15.6, "resistivity_times_mean_free_path_along_worst_axis_1e-16_ohm_m2": 31.6}, "ground_state": {"method": "r²SCAN", "program": "dft", "energy_above_hull_meV_per_atom": 0, "magnetic_order": "none"}, "notes_on_the_results": {"notes": ["The plasma frequency is 5.43 eV in the ab plane and 3.68 along c, with a root mean square of 4.91.", "The resistivity times λ is 15.6 × 10⁻¹⁶ Ω m² in the ab plane and 31.6 along c, with a harmonic mean of 18.8."]}, "run_times": {"this_property": ["r²SCAN single point with band energies, 2 runs (8 atoms, 400 k-points): 7 s (bands at 65 k-points) and 10 s (bands at 157 k-points) on 4 vCPUs (AMD EPYC).", "r²SCAN single point with band energies (8 atoms, 400 k-points, bands at 320 k-points): 20 s on 16 vCPUs (Intel Xeon).", "BoltzTraP2, band interpolation and Boltzmann transport, 2 runs (8 atoms, 4 bands): 10 s (157 irreducible k-points) and 13 s (65 irreducible k-points) on 4 vCPUs (Intel Xeon).", "Together these used 8.0 vCPU-minutes."]}}